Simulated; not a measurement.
{"title": "CH₄(g) → CH₃* + H*, at an adatom and the nearest rest atom (bare Ga and bare Ga) on GaN(0001)-2×2 with Ga adatoms", "sort": "dissociative adsorption", "process": "epitaxy on GaN from the vapour, or its doping, pretreatment or contamination", "equation": "CH₄(g) → CH₃* + H*", "surface": "GaN(0001)-2×2 with Ga adatoms: the face that ends in Ga, with one adatom over a second-layer atom (the T4 site) and one rest atom in each 2×2 unit. It is clean. The site is an adatom and the nearest rest atom (Ga and Ga), which are bare. In the equation, * marks a group on the surface.", "molecules": ["methane"], "series": [{"series": "dissociative adsorption, as the reaction changes (crystal: GaN; face: (0001)-2×2 with metal adatoms; cover of the other sites: none; at an adatom and the nearest rest atom (bare Ga and bare Ga))", "what_changes": "the reaction", "here": "CH₄(g) → CH₃* + H*"}, {"series": "dissociative adsorption, as the crystal changes (reaction: CH₄(g) → CH₃* + H*; face: (0001)-2×2 with metal adatoms; cover of the other sites: none; site: an adatom and the nearest rest atom)", "what_changes": "the crystal", "here": "GaN, at an adatom and the nearest rest atom (bare Ga and bare Ga)"}, {"series": "dissociative adsorption, as the face changes (reaction: CH₄(g) → CH₃* + H*; crystal: GaN; cover of the other sites: none)", "what_changes": "the face", "here": "(0001)-2×2 with metal adatoms, at an adatom and the nearest rest atom (bare Ga and bare Ga)"}], "method": {"slab": "The slab has 8 atomic layers, and was built at the bulk's r²SCAN+rVV10 lattice constants. Its lowest two layers are held, as is the underside's ending of H on three dangling bonds in four and BF₃ on the fourth. The top's reconstruction and cover were chosen, and weren't tested against others. For this record DFT relaxed all but the 45 held atoms of the slab's 120 (Ga₅₁B₃N₄₈H₉F₉), in a periodic cell of 11.01 by 11.01 Å at 120° (1.05 nm²) that is 32.5 Å high.", "dft": "Plane-wave PAW DFT in our DFT code, with a cutoff of 570 eV (around which the plane waves fade out), a 2×2 mesh of k-points shifted from Γ by 0.5 and 0.5 of a step, Gaussian smearing of 0.02 eV and a dipole correction. Each gas is one molecule in a box, at the same cutoff. Structures were converged on r²SCAN+rVV10's own forces, to 0.03 eV/Å unless a doubt says otherwise, by our optimiser, in which a learned potential only chooses the next point. Each energy is then a single point with a search for lower electronic states, magnetic ones included. The values in HSE06-D3(BJ), rev-vdW-DF2 and RPBE are such single points on r²SCAN+rVV10's structures, and not those methods' own minima or saddles. RPBE has no dispersion term, so can put a state that dispersion binds, as it does a large adsorbed molecule, far too high.", "search": "Paths were searched with the potential PET-MAD (PET-MAD-S 1.6, learned from r²SCAN without spin), with D3(BJ) added. From 2 choices of reacting atoms it relaxed 96 poses with the bonds half made, tried to climb from 2 of them to saddles, and drove the bonds from 10 other starts, and found 11 paths, repeats included. The choices were of these sorts: CH₃ goes to the Ga adatom and H to the Ga rest atom; CH₃ goes to the Ga rest atom and H to the Ga adatom. 3 of the lowest paths were then tried in DFT. The record gives one that runs downhill from the gas if there is one, and otherwise the lowest, preferring those without side reactions. Each saddle has a negative curvature in DFT, and was followed down on both sides. A lower path, or another reaction altogether, may exist. Any barrier between the gas and the path's start wasn't searched for in DFT.", "zero_point_terms": "They are harmonic, from the vibrations of 13 atoms at and around the reacting bonds, with all the others held. Each is for r²SCAN+rVV10's own states, and needn't suit a method whose value is between others.", "warnings": "The optimiser's points go through the program's interface for dynamics, which can warn of a trajectory's energy whenever the search jumps to an unrelated structure. A real change of electronic state at a given structure shows against its single point, and is then listed as a doubt."}, "known_errors": ["This sort of step missed our check against measurements. Against 3 measured activation energies of hydrides' and HCl's sticking on Si(001) and Ge(001), with zero-point terms added and the lowest of our mechanisms for each, r²SCAN+rVV10 was off by 0.33 eV on average (98% of their mean size), and too low in each. On the same structures the error was 0.26 eV (77%) in HSE06-D3(BJ), 0.21 eV (62%) in rev-vdW-DF2, 0.19 eV (57%) in RPBE. An apparent activation energy of sticking is only a rough measure of the saddle's energy from the gas.", "In 94 random steps of this kind, a second search with two to four times the tries found a path more than 0.1 eV lower, or one with no barrier, in 6, where barriers averaged 1.0 eV. Six slower ones hadn't ended, and neither search can find a mechanism that wasn't among its routes.", "On our structures, mostly of non-metals, VASP's single points repeated 133 of r²SCAN+rVV10's barriers to 0.008 eV on average (1% of their mean size), and 159 reaction energies to 0.012 eV (1%). A finer k-mesh moved such values by under 0.01 eV on average (under 1%), and by 0.17 eV at most.", "Energies are electronic ones, extrapolated to no smearing, with no zero-point, thermal or entropy terms and no spin–orbit coupling. They hold for this slab and coverage, and the slab's size wasn't varied for this case."], "reacting_bonds": {"site_and_mechanism": "CH₃ goes to the Ga rest atom and H to the Ga adatom", "bonds_to_form": ["C121–Ga3", "H122–Ga119"], "bonds_to_break": ["C121–H122"]}, "outcome": "One saddle was found on the path.", "values": [{"quantity": "barrier", "definition": "The energy of the saddle less that of the path's start.", "eV": {"r²SCAN+rVV10": 1.11, "HSE06-D3(BJ)": 1.17, "rev-vdW-DF2": 1.14, "RPBE": 1.33}, "agreement": "The slab's 3 methods with dispersion span 0.06 eV, or 5% of r²SCAN+rVV10's value.", "zero_point_term_to_add_eV": {"r²SCAN+rVV10": -0.15}}, {"quantity": "saddle's energy from the gas", "definition": "The energy of the saddle less that of the reactants apart. It's negative where the saddle lies below the gas's level.", "eV": {"r²SCAN+rVV10": 0.9, "HSE06-D3(BJ)": 0.92, "rev-vdW-DF2": 1.02, "RPBE": 1.63}, "agreement": "The slab's 3 methods with dispersion agree on the sign, and span 0.12 eV, or 13% of r²SCAN+rVV10's value. RPBE, without dispersion, has the same sign as r²SCAN+rVV10.", "zero_point_term_to_add_eV": {"r²SCAN+rVV10": -0.13}}, {"quantity": "reverse barrier", "definition": "The energy of the saddle less that of the path's end.", "eV": {"r²SCAN+rVV10": 1.84, "HSE06-D3(BJ)": 1.89, "rev-vdW-DF2": 1.76, "RPBE": 1.77}, "agreement": "The slab's 3 methods with dispersion span 0.13 eV, or 7% of r²SCAN+rVV10's value.", "zero_point_term_to_add_eV": {"r²SCAN+rVV10": -0.1}}, {"quantity": "largest rise", "definition": "Each method's own largest rise from one state to a later one, between the reactants and the products, among the states that it calculated. In r²SCAN+rVV10 it's from the path's start to the saddle.", "eV": {"r²SCAN+rVV10": 1.11, "HSE06-D3(BJ)": 1.17, "rev-vdW-DF2": 1.14, "RPBE": 1.63}, "agreement": "The slab's 3 methods with dispersion span 0.06 eV, or 5% of r²SCAN+rVV10's value.", "zero_point_term_to_add_eV": {"r²SCAN+rVV10": -0.15}}, {"quantity": "adsorption energy", "definition": "The energy of the path's start less that of the reactants apart. It's negative where the gas binds, before it reacts. Only places near the reacting sites were searched.", "eV": {"r²SCAN+rVV10": -0.21, "HSE06-D3(BJ)": -0.25, "rev-vdW-DF2": -0.12, "RPBE": 0.3}, "agreement": "The slab's 3 methods with dispersion agree on the sign, and span 0.13 eV, or 62% of r²SCAN+rVV10's value. RPBE, without dispersion, has the opposite sign to r²SCAN+rVV10.", "zero_point_term_to_add_eV": {"r²SCAN+rVV10": 0.03}}, {"quantity": "reaction energy", "definition": "The energy of the path's end less that of the reactants apart. It's negative where the step releases energy. The product is the minimum in which this path ends, and may not be the lowest.", "eV": {"r²SCAN+rVV10": -0.94, "HSE06-D3(BJ)": -0.97, "rev-vdW-DF2": -0.74, "RPBE": -0.14}, "agreement": "The slab's 3 methods with dispersion agree on the sign, and span 0.23 eV, or 24% of r²SCAN+rVV10's value. RPBE, without dispersion, has the same sign as r²SCAN+rVV10.", "zero_point_term_to_add_eV": {"r²SCAN+rVV10": -0.03}}], "rate_constants": {"about": "log₁₀ of rates in s⁻¹ over one saddle at one site, by harmonic transition-state theory. Each takes its method's energies, and r²SCAN+rVV10's quantum vibrations of the atoms that the zero-point terms cover, with those under 50 cm⁻¹ raised to that. The spread is that of the methods with dispersion. It isn't the whole error, since tunnelling, other paths, anharmonic motion and the other atoms' entropy are left out. None is given where a barrier is too low for the theory, or from a molecule that the method binds by under 3kT. They haven't been checked against measurements, and aren't rates of growth or etching.", "tables": [{"of": "From the gas over the saddle. It's for a free site and an ideal gas at 1 Torr, and holds while adsorbed molecules mostly desorb again. None is given where they would mostly fill the site.", "rates": [{"celsius": 700, "log10_per_second": {"r²SCAN+rVV10": -1.1, "HSE06-D3(BJ)": -1.2, "rev-vdW-DF2": -1.7, "RPBE": -4.9}, "spread_in_decades": 0.6}, {"celsius": 900, "log10_per_second": {"r²SCAN+rVV10": -0.3, "HSE06-D3(BJ)": -0.3, "rev-vdW-DF2": -0.8, "RPBE": -3.4}, "spread_in_decades": 0.5}, {"celsius": 1100, "log10_per_second": {"r²SCAN+rVV10": 0.3, "HSE06-D3(BJ)": 0.3, "rev-vdW-DF2": -0.1, "RPBE": -2.3}, "spread_in_decades": 0.4}]}, {"of": "Backwards from the path's end over the saddle.", "rates": [{"celsius": 700, "log10_per_second": {"r²SCAN+rVV10": 4.2, "HSE06-D3(BJ)": 3.9, "rev-vdW-DF2": 4.6, "RPBE": 4.6}, "spread_in_decades": 0.7}, {"celsius": 900, "log10_per_second": {"r²SCAN+rVV10": 5.8, "HSE06-D3(BJ)": 5.6, "rev-vdW-DF2": 6.1, "RPBE": 6.1}, "spread_in_decades": 0.5}, {"celsius": 1100, "log10_per_second": {"r²SCAN+rVV10": 6.9, "HSE06-D3(BJ)": 6.7, "rev-vdW-DF2": 7.2, "RPBE": 7.2}, "spread_in_decades": 0.5}]}]}, "states": {"about": "All of these are r²SCAN+rVV10's, unless a key names another method. An atom's number is its place in the cell, and a bonded neighbour is any atom within about 1.3 times the sum of the covalent radii, which at a saddle can be a mere contact. Energies count from the surface before the step, with any arriving gas far away. An imaginary wavenumber is from DFT's curvature along a direction that the optimiser's model gave, so its size is a lower limit. Stiff vibrations are the harmonic ones above 1300 cm⁻¹, of the atoms around the reacting bonds alone. A slab's gap and edges are those of the whole thin slab at its k-points, surface states and underside included, so they aren't the material's own. Those points omit Γ, so they can overstate even the slab's gap, and serve only to compare states. Where a molecule has no bound empty level, its LUMO is a state of its box. The dipole is the whole cell's, and is positive where its positive end is on top.", "in_order": [{"state": "the surface before the step", "is": "a minimum", "bonded_neighbours_Å": {"Ga3": "N17 1.89, N13 1.89, N15 1.89", "Ga119": "Ga4 2.45, Ga6 2.45, Ga1 2.45"}, "bader_charges_e": {"Ga3": 1.59, "Ga119": 0.02}, "gap_eV": {"r²SCAN+rVV10": 1.21, "HSE06-D3(BJ)": 1.7}, "band_edges_from_the_vacuum_eV": {"r²SCAN+rVV10": {"highest_filled": -4.92, "lowest_empty": -3.71}, "HSE06-D3(BJ)": {"highest_filled": -5.01, "lowest_empty": -3.32}}, "dipole_e_Å": 1.11}, {"state": "the arriving gas", "is": "a molecule of CH₄", "lengths_Å": {"C121–H122": 1.09}, "bonded_neighbours_Å": {"C121": "H123 1.09, H125 1.09, H124 1.09, H122 1.09", "H122": "C121 1.09"}, "bader_charges_e": {"C121": 0.02, "H122": 0.0}, "homo_lumo_gap_eV": {"r²SCAN+rVV10": 9.74, "HSE06-D3(BJ)": 10.18}}, {"state": "the path's start", "is": "a minimum", "energy_eV": -0.21, "lengths_Å": {"C121–Ga3": 3.05, "H122–Ga119": 3.01, "C121–H122": 1.1}, "stiff_vibrations_per_cm": [1314, 1342, 1534, 1544, 2973, 3075, 3122, 3150], "bonded_neighbours_Å": {"Ga3": "N15 1.89, N13 1.89, N17 1.89", "Ga119": "Ga4 2.43, Ga1 2.45, Ga6 2.45", "C121": "H123 1.09, H124 1.09, H125 1.09, H122 1.10", "H122": "C121 1.10"}, "bader_charges_e": {"Ga3": 1.61, "Ga119": 0.02, "C121": -0.04, "H122": -0.04, "sum over the atoms from the gas": -0.04}, "gap_eV": {"r²SCAN+rVV10": 1.18, "HSE06-D3(BJ)": 1.68}, "dipole_e_Å": 1.21}, {"state": "the saddle", "is": "a saddle", "energy_eV": 0.9, "lengths_Å": {"C121–Ga3": 2.11, "H122–Ga119": 2.05, "C121–H122": 1.52}, "angles_deg": {"H122–C121–Ga3": 74, "C121–H122–Ga119": 141}, "imaginary_wavenumber_per_cm": 1239, "stiff_vibrations_per_cm": [1423, 1438, 2856, 3060, 3141], "bonded_neighbours_Å": {"Ga3": "N17 1.95, N13 1.95, N15 1.96, C121 2.11", "Ga119": "Ga1 2.43, Ga4 2.47, Ga6 2.54", "C121": "H123 1.09, H124 1.09, H125 1.11, Ga3 2.11", "H122": "none"}, "bader_charges_e": {"Ga3": 1.61, "Ga119": 0.02, "C121": -0.46, "H122": 0.0, "sum over the atoms from the gas": -0.35}, "gap_eV": {"r²SCAN+rVV10": 1.21, "HSE06-D3(BJ)": 1.7}, "dipole_e_Å": 1.26}, {"state": "the path's end", "is": "a minimum", "energy_eV": -0.94, "lengths_Å": {"C121–Ga3": 1.97, "H122–Ga119": 1.84, "C121–H122": 3.22}, "stiff_vibrations_per_cm": [1351, 1444, 1450, 3026, 3106, 3110], "bonded_neighbours_Å": {"Ga3": "C121 1.97, N15 1.98, N13 2.00, N17 2.00", "Ga119": "H122 1.84, Ga4 2.44, Ga1 2.45, Ga6 2.87", "C121": "H125 1.09, H123 1.09, H124 1.09, Ga3 1.97", "H122": "Ga6 1.70, Ga119 1.84"}, "bader_charges_e": {"Ga3": 1.54, "Ga119": 0.27, "C121": -0.42, "H122": -0.45, "sum over the atoms from the gas": -0.9}, "gap_eV": {"r²SCAN+rVV10": 1.07, "HSE06-D3(BJ)": 1.56}, "dipole_e_Å": 1.2, "other_bonds_since_the_reactants": "Ga6–H122 formed"}]}, "structures": {"about": "Positions in Å of the reacting groups and the atoms that hold them, with the vacuum along +z. The slab is periodic in its plane, so two bonded atoms may be printed a cell apart. The minima and saddles are r²SCAN+rVV10's.", "the path's start": "Ga1 3.69 0.03 16.55; Ga3 0.91 1.59 16.16; Ga4 6.41 1.59 16.54; Ga6 3.69 3.15 16.55; N13 1.85 -0.02 15.81; N15 -0.95 1.59 15.81; N17 1.85 3.20 15.81; Ga119 4.62 1.59 18.19; C121 0.87 1.60 19.20; H122 1.64 1.90 18.49; H123 1.17 0.65 19.63; H124 0.83 2.38 19.96; H125 -0.11 1.50 18.75", "the saddle": "Ga1 3.66 -0.03 16.48; Ga3 0.97 1.61 16.45; Ga4 6.37 1.62 16.48; Ga6 3.65 3.14 16.44; N13 1.84 -0.01 15.80; N15 -0.90 1.59 15.84; N17 1.84 3.21 15.76; Ga119 4.55 1.49 18.16; C121 1.21 1.66 18.55; H122 2.57 1.99 17.97; H123 1.56 0.75 19.04; H124 1.38 2.55 19.17; H125 0.10 1.59 18.55", "the path's end": "Ga1 3.61 0.00 16.44; Ga3 0.90 1.59 16.60; Ga4 6.44 1.62 16.47; Ga6 3.66 3.15 16.35; N13 1.81 0.00 15.80; N15 -0.93 1.59 15.81; N17 1.83 3.18 15.81; Ga119 4.77 1.25 18.21; C121 0.98 1.61 18.57; H122 3.89 2.86 18.01; H123 1.44 0.69 18.94; H124 1.56 2.47 18.91; H125 -0.03 1.69 18.98"}, "run_times": ["relaxations with the learned potential PET-MAD and D3(BJ) (120 atoms): 30 s on 8 vCPUs (Intel Xeon).", "search for the step's paths with the learned potential PET-MAD and D3(BJ) (125 atoms): 734 s on 16 vCPUs (Intel Xeon).", "r²SCAN+rVV10 relaxation in our DFT code, with the learned potential PET-MAD choosing the steps, 4 runs (120 to 125 atoms): 144 to 600 s each on 16 vCPUs (AMD EPYC, Intel Xeon).", "r²SCAN+rVV10 single point in our DFT code, with a search for lower electronic states, 7 runs (120 to 125 atoms): 356 to 470 s each on 16 vCPUs (AMD EPYC, Intel Xeon).", "r²SCAN+rVV10 relaxation of a molecule in our DFT code, with the learned potential PET-MAD choosing the steps (5 atoms): 31 s on 8 vCPUs (AMD EPYC).", "r²SCAN+rVV10 single point of a molecule in our DFT code, with a search for lower electronic states (5 atoms): 29 s on 8 vCPUs (AMD EPYC).", "r²SCAN+rVV10 search for saddles and their ends in our DFT code, with the learned potential PET-MAD choosing the steps (125 atoms): 2,335 s on 16 vCPUs (AMD EPYC).", "rev-vdW-DF2 single point of a molecule in our DFT code, with a search for lower electronic states (5 atoms): 23 s on 8 vCPUs (AMD EPYC).", "RPBE single point of a molecule in our DFT code, with a search for lower electronic states (5 atoms): 12 s on 8 vCPUs (AMD EPYC).", "HSE06-D3(BJ) single point of a molecule in our DFT code, with a search for lower electronic states (5 atoms): 23 s on 8 vCPUs (AMD EPYC).", "rev-vdW-DF2 single point in our DFT code, with a search for lower electronic states (120 atoms): 281 s on 16 vCPUs (AMD EPYC).", "RPBE single point in our DFT code, with a search for lower electronic states (120 atoms): 255 s on 16 vCPUs (AMD EPYC).", "HSE06-D3(BJ) single point in our DFT code, with a search for lower electronic states (120 atoms): 31 s on one H200.", "rev-vdW-DF2 single points on 3 structures in our DFT code, with a search for lower electronic states (125 atoms): 911 s on 16 vCPUs (AMD EPYC).", "RPBE single points on 3 structures in our DFT code, with a search for lower electronic states (125 atoms): 634 s on 16 vCPUs (AMD EPYC).", "HSE06-D3(BJ) single points on 3 structures in our DFT code, with a search for lower electronic states (125 atoms): 94 s on one H200.", "r²SCAN+rVV10 force constants by finite differences in our DFT code, 4 runs (120 to 125 atoms): 1,159 to 2,262 s each on 16 vCPUs (AMD EPYC).", "r²SCAN+rVV10 force constants by finite differences in our DFT code (5 atoms): 96 s on 8 vCPUs (AMD EPYC)."]}